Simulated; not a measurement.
{"formula": "SrNiF5", "space_group": "C2/c", "property": "Bader charges", "method": {"name": "r²SCAN+U (U = 2.4 eV on Ni), with Bader's analysis of the density", "program": "our DFT code", "known_error": "In our tests on over 100 crystals, our DFT code's and VASP's mean charges of an element differed by 0.01 e in the median, and by about 0.3 e at most, in perchlorates, where our DFT code's match a calculation with all the electrons."}, "notes": ["Sites are numbered by element in the order of the structure's list, and are given only where an element's atoms differ by 0.05 e or more.", "A Bader charge is not an oxidation state: in a salt it's usually smaller, and in an alloy it also counts how the atoms share the space.", "Our own script averages the atoms' charges, and gives any maximum of the density on a bond between two like atoms of a non-metal or metalloid to those atoms.", "The remaining notes are on the crystal's structure and ground state.", "In our tests on five chlorides and bromides, the gap in r²SCAN with a U was up to 1.5 eV too narrow. We have tested no fluoride, whose gap may be several eV too narrow.", "r²SCAN+U can choose the wrong magnetic order, or give one to a crystal that really has none."], "caution": "The crystal's structure or ground state is in some doubt; see the notes after the results.", "structure": {"cell": {"a": 9.234, "b": 6.414, "c": 7.973, "beta": 115.95}, "sites": [["Sr", "4e", 0, 0.4496, 0.25], ["Ni", "4a", 0, 0, 0], ["F", "4e", 0, 0.0619, 0.25], ["F", "8f", 0.0154, 0.2833, 0.977], ["F", "8f", 0.2134, 0.0221, 0.6105]], "relaxed_in": "r²SCAN+U (U = 2.4 eV on Ni)", "starting_structure": "a calculated one, made by putting other elements into a structure from the Materials Project or the Crystallography Open Database and relaxing it with the learned potential PET-OMat"}, "values": {"mean_charges_e": {"Sr": 1.75, "Ni": 1.77, "F": -0.7}, "charges_of_unlike_sites_e": {"F1": -0.75, "F2": -0.72, "F3": -0.67}, "mean_basin_volumes_Å3": {"Sr": 16.9, "Ni": 7.1, "F": 15.9}}, "ground_state": {"method": "r²SCAN+U", "program": "our DFT code", "energy_above_hull_meV_per_atom": 31, "magnetic_order": "antiferromagnetic"}, "notes_on_the_results": {"notes": ["The basins leave out 2% of the cell, where the density is under 0.001 electrons per bohr³.", "The remaining notes are on the crystal's structure and ground state.", "The crystal lies 31 meV per atom above another structure of this formula, one built by analogy with a form of BaMnF₅, in space group P2_12_12_1."]}, "run_times": {"this_property": ["Our DFT code, r²SCAN+U single point with Bader charges (14 atoms, 189 k-points, spin-polarised): 48 s on 16 vCPUs (AMD EPYC)."]}}